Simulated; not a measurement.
{"step": "COOH* → CO* + OH*", "face": "CoAl(110)", "about": "Part of a network of reactions for the thermal atomic layer deposition of CoAl on itself. The slab was cut from the crystal at rev-vdW-DF2's lattice (a = 2.839 Å), and is 6.2 Å thick, with its lowest 50% of atoms held and Al and Co outermost. It's the face that NiAl and RhAl have lowest in rev-vdW-DF2, and its surface energy is 5% above that of CoAl's own lowest, (210), at the middle of the film's range of chemical potentials. In rev-vdW-DF2's tests of this slab with Cl, CO and an adatom, a finer k-mesh than the energies' moved an energy of adsorption by up to 0.02 eV (0.8%), a wider cell (where the site was the same) by 0.006 eV (0.3%), and more held layers by 0.04 eV (1.9%), where the percentages are of those energies' mean size. The clean slab has no moment in rev-vdW-DF2, but r²SCAN+rVV10 has a magnetic state that is 41 meV an atom lower, which isn't used.", "method": "Plane-wave PAW DFT in our DFT code. rev-vdW-DF2 made the structures and vibrations, from starts that learned potentials proposed, and r²SCAN+rVV10, optB88-vdW and RPBE are single points on those structures. optB88-vdW is close kin to rev-vdW-DF2, so their agreement shows little, and RPBE has no dispersion, so it binds large fragments too weakly. A star marks what is adsorbed. Each fragment is alone in its cell on a clean face, where a film that grows is crowded and rough. Energies are electronic, with no zero-point energy unless they say so. The slab is Al32Co32, with its lowest 32 atoms held, in a cell of 0.91 nm² by 22.5 Å, with a dipole correction. Its k-mesh is 2×2 shifted for structures and 3×3 shifted for energies, which are extrapolated from a Gaussian smearing of 0.2 eV. Each energy had a search for lower electronic states. rev-vdW-DF2's also tested for a magnet, and the other methods have spin only where it found one. Wavenumbers are with the slab held still, so by the reduced mass the stretch of a bond to one of its atoms is too low, by up to about half where that atom is much the lighter. Reactants and products are each at their lowest found, and apart, from runs that aren't among those timed here. Atoms count as bonded within 1.22 times the sum of their covalent radii plus 0.1 Å, and hollows of different stacking aren't told apart.", "search": "The learned potential PET-MAD began 18 scans and 40 guesses with the bonds half made, and refined the lowest, which it also tried at 24 other places. Another learned potential climbed from 32 copies of the lowest tops. DFT tried 3 of the lowest paths, and a lower one may exist. Moves between sites and conformers are taken to be faster than the step. One calculator jumped between all these structures, which is the likely cause of any warning on its trajectory's energy.", "known_errors": ["Against 15 barriers of small molecules on Ru, Rh, Ir and NiAl, derived from measurements (three are those of functionals that match molecular beams, one of them RPBE), the mean absolute error was 0.41 eV (46% of the mean size) in rev-vdW-DF2, 0.50 (55%) in r²SCAN+rVV10, 0.35 (39%) in optB88-vdW and 0.16 (18%) in RPBE. On average rev-vdW-DF2 put the 7 from the gas 0.56 eV (77%) too low, the 5 splittings on the surface 0.29 eV (31%) too low and the 3 recombinations 0.28 eV (22%) too high. In rev-vdW-DF2, 29 differences between them of over 0.2 eV (0.87 on average) were 58% off, and 86% had the right sign. So rev-vdW-DF2 missed our pass mark (0.2 eV and 25%, with differences under 50% off and 85% right in sign). RPBE met it. Trends between faces are barely tested. No measured case had a halogen, a precursor or a large ligand, or was on Mo or a silicide.", "A random 162 steps were searched again on PET-MAD alone, about three times as hard and from another seed. In rev-vdW-DF2 its top was over 0.1 eV lower (about 14% of a typical barrier) in 24, and that much higher in 11. Only 10 of the lower ones were converged saddles that lead to the products, and those were at most 0.5 eV lower.", "As a test of the program alone, VASP made r²SCAN+rVV10 single points on the same structures for 1099 steps of smaller fragments without spin. Its barriers differed from our DFT code's by a mean 0.004 eV (0.6% of their mean size), and by at most 0.03."], "outcome": "The top is a saddle that was converged on DFT's forces, with a negative curvature along its mode. DFT relaxations from its two sides gave the structures before and after it. Those could stop at 0.05 eV/Å, so either may be a shelf and no true minimum.", "top_above_the_reactants_eV": {"rev-vdW-DF2": 0.48, "r²SCAN+rVV10": 0.61, "optB88-vdW": 0.45, "RPBE": 0.49, "range": "0.16 eV, 32% of their mean size (0.16 eV without RPBE)"}, "reaction_energy_eV": {"rev-vdW-DF2": -1.29, "r²SCAN+rVV10": -1.41, "optB88-vdW": -1.35, "RPBE": -1.29, "range": "0.12 eV, 9% of their mean size (0.12 eV without RPBE)", "signs": "agree"}, "rates": {"about": "By transition-state theory, at kT/h over the highest in free energy of the top and the two sides, with no tunnelling, diffusion or count of equivalent paths. Where two fragments meet, a constant is per site, and is to be multiplied by both coverages. The adsorbate's atoms vibrate harmonically on a rigid slab, with imaginary modes and those under 50 cm⁻¹ raised to that, which understates the entropy of what is loosely bound.", "°C": [200, 300, 400], "forward": {"rev-vdW-DF2_zero_point_change_to_the_top_eV": -0.08, "rev-vdW-DF2_prefactor_over_the_top_at_300_°C_per_s": "8.0e+12", "log10_rate_constant_per_s": {"rev-vdW-DF2": [8.6, 9.4, 10.0], "r²SCAN+rVV10": [7.2, 8.3, 9.0], "optB88-vdW": [9.0, 9.7, 10.3], "RPBE": [8.5, 9.3, 9.9], "range": [1.8, 1.4, 1.3], "range_without_RPBE": [1.8, 1.4, 1.3]}}, "backward": {"rev-vdW-DF2_zero_point_change_to_the_top_eV": -0.04, "rev-vdW-DF2_prefactor_over_the_top_at_300_°C_per_s": "2.3e+12", "log10_rate_constant_per_s": {"rev-vdW-DF2": [-6.0, -2.8, -0.6], "r²SCAN+rVV10": [-8.8, -5.1, -2.5], "optB88-vdW": [-6.4, -3.1, -0.8], "RPBE": [-6.2, -3.0, -0.7], "range": [2.8, 2.3, 1.9], "range_without_RPBE": [2.8, 2.3, 1.9]}}}, "in_rev-vdW-DF2": {"apart": {"COOH*": "O to 1 Al and 1 Co; C to 1 Al and 1 Co", "CO*": "C to 1 Co", "OH*": "O to 1 Al and 2 Co"}, "along_the_path": {"before": {"eV_against_the_top_on_the_structures_mesh": -0.46, "parting_C2–O3_Å": 1.34, "bonded": "O to 1 Al and 1 Co; C to 1 Al and 1 Co"}, "top": {"eV_against_the_top_on_the_structures_mesh": 0.0, "parting_C2–O3_Å": 1.72, "bonded": "C to 1 Al and 2 Co; O to 1 Al"}, "after": {"eV_against_the_top_on_the_structures_mesh": -1.74, "parting_C2–O3_Å": 2.9, "bonded": "C to 1 Co; O to 2 Al and 1 Co"}}, "at_the_top": {"bonds_to_the_slab_Å": {"C2–Co(s)": [1.84, 2.14], "C2–Al(s)": [2.41], "O3–Al(s)": [1.91]}, "own_bonds_Å": {"O1–C2": 1.24, "C2–O3": 1.72, "O3–H4": 0.98}, "bader_charge_e": -1.12, "bader_charges_e": {"O1": -1.16, "C2": 0.63, "O3": -1.15, "H4": 0.56}, "work_function_eV": {"clean": 5.0, "with_it": 4.9}, "d_band_centre_of_the_bonded_atoms_when_clean_eV": -0.72, "largest_move_of_a_slab_atom_Å": 0.24, "wavenumbers_cm-1": "261i 109 129 203 284 399 404 554 638 865 1468 3554", "structure_Å": "O1 0.00 0.00 1.94; C2 -0.05 1.08 1.33; O3 -1.34 2.02 1.99; H4 -1.84 1.44 2.61; Al(s) -1.88 2.12 0.16; Co(s) 0.67 1.93 -0.13; Co(s) -0.90 -0.25 -0.12"}}, "run_times": ["a search for a fragment's poses with the learned potential PET-MAD (68 atoms): 347 s on 16 vCPUs (AMD EPYC).", "a search for a step's saddles with the learned potential PET-MAD (68 atoms): 1,287 s on 16 vCPUs (AMD EPYC).", "rev-vdW-DF2 search for a saddle and its ends in our DFT code, with the learned potential PET-MAD choosing the steps, 2 runs (68 atoms): 540 to 796 s each on 16 vCPUs (AMD EPYC).", "rev-vdW-DF2 relaxation of a slab in our DFT code (64 atoms): 17 s on 16 vCPUs (AMD EPYC).", "rev-vdW-DF2 single point on a slab in our DFT code, with a search for lower electronic states, 3 runs (64 to 68 atoms): 11 to 342 s each on 16 vCPUs (AMD EPYC).", "r²SCAN+rVV10 single point on a slab in our DFT code, with a search for lower electronic states, 2 runs (64 to 68 atoms): 62 to 105 s each on 16 vCPUs (AMD EPYC).", "optB88-vdW single point on a slab in our DFT code, with a search for lower electronic states, 2 runs (64 to 68 atoms): 23 to 34 s each on 16 vCPUs (AMD EPYC).", "RPBE single point on a slab in our DFT code, with a search for lower electronic states, 2 runs (64 to 68 atoms): 15 to 25 s each on 16 vCPUs (AMD EPYC).", "searches for saddles and their ends with a learned potential, and not DFT (68 atoms): 28 s on one shared H100.", "rev-vdW-DF2 force constants of an adsorbate by finite differences in our DFT code (68 atoms): 309 s on 16 vCPUs (AMD EPYC)."]}